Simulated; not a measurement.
{"case": "Ge in place of Ga at the interface of TiN(111) on GaN(10-10)", "method": "The results below are calculated by density functional theory, and not measured. Each follows the name of its functional. The learned potential PET-MAD relaxed 81 starting structures. From its lowest, undistorted sites, forms found in other regions and displacements of the best, r²SCAN in our DFT code (PAW, 500 eV, Gaussian smearing of 0.1 eV) relaxed 17 to 0.02 eV/Å on a shifted 4×4 k-mesh, and gave the listed sites' values on 8×8. The slab has a dipole correction. Its two ends are held, at the distance that PET-MAD's relaxation or else the clean cell gave, unless r²SCAN's stress across it was over 0.3 GPa and so reset that. HSE06, also in our DFT code, ran on the whole cell at r²SCAN's structures. Its value is its difference from r²SCAN on 5×5, added to r²SCAN's. Taking that on 4×4 instead moves the energies and shifts that are given by up to 0.05 eV. For 5 of HSE06's sites our DFT code warned that a state with a gap or unpaired electrons might lie lower, which wasn't pursued. Band edges are the bulk crystal's in the same functional, placed in the cell by the potential at its atoms. For the lower density, only each region's lowest site, and any undistorted rival of a distorted one, were relaxed again by r²SCAN in a wider cell, with spin where they had it and values on 3×3. The meshes leave a change of under about 0.03 eV between the densities unresolved. A site has spin only where a moment is given. Nothing has spin–orbit coupling.", "check_against_measurements": "Too few measurements were found to check this method on compounds: r²SCAN missed 5 measured shifts of the barrier, all but one by hydrogen at an unknown density, by 0.06 eV (root mean square), against 0.14 eV for guessing no change. At contacts on Si and Ge the same method failed its checks of both segregation energies and shifts. No measurement tested a segregation or partition energy at a contact on a compound, which site is lowest, the barriers themselves, or any value in HSE06 or at the lower density.", "numerical_checks": "In 24 cases at contacts, r²SCAN single points in VASP came within 0.08 eV of our DFT code's for one segregation energy each and any shift, and a finer k-mesh moved those by up to 0.04 eV. A longer search found no lower site for that energy but for a form of Se in Si that only a dense sheet can take. A slab thinner by a fifth moved four dopants' energies at one contact by up to 0.07 eV from the semiconductor's interior and 0.13 eV from the metal's.", "limits": "This is one ordered interface at 0 K, with one dopant atom in each cell. It has no steps, dislocations, vacancies, clusters or second phases, which can dominate a real sample, and nothing tests whether so much of the dopant would dissolve.", "interface": "Calculated figures here are r²SCAN's, unless another method is named. TiN (rock salt, space group Fm-3m, with a = 4.23 Å before straining) is laid with its (111) face on GaN(10-10), and its [−1 −1 2] direction along the semiconductor's [0 0 0 1]. The semiconductor has r²SCAN's own lattice, and the contact is strained to fit it, by +0.0% along that direction and +6.4% across it. That leaves it under a mean tension of 10.9 GPa, which a relaxed film lacks. That stress lowers a dopant's energy inside the contact by about 0.34 eV for each 5 Å³ that it adds, and does the opposite for one that shrinks the crystal. This orientation was picked because it fits a small cell, and needn't be the one in which a real film grows. The GaN ends in a plane of 2 Ga and 2 N. The next plane has 4 N and 2 Ti, and the one over it 2 Ti. At the interface, 2 Ti lie off the contact's own sites, and are counted with it. The bonds from the semiconductor to the contact, up to 1.2 times the sum of the covalent radii, are 2 Ga–N of 1.97 Å and 2 N–Ti of 1.97 Å. The slab has 23 Å of the semiconductor under 17 Å of the contact. The contact's far face is held on the strained crystal's sites, and is bare. Hydrogen closes every bond of the semiconductor's far face. The learned potential PET-MAD searched over where the contact begins and how the two lie, and r²SCAN relaxed 2 of its lowest structures. The lowest of those was taken, with chemical potentials in the middle of their range. Short anneals with that potential then found no lower arrangement of the same atoms. The search may have missed a lower structure, and kept only abrupt ones, so any mixing or further reaction of the two crystals is left out. The structure wasn't compared with a measured one.", "definitions": "The segregation energy is that of the cell with Ge on the lowest site found at the interface, less that with it on the lowest found in one side's interior, both in place of Ga. It is negative where the dopant prefers the interface, which reaches from about 4.0 Å under the boundary to 4.1 Å over it. The boundary is the height at which GaN, below, meets TiN. The energies in sites count from that lowest site at the interface. Every cell is neutral and has one dopant, so in an interior too the dopants form a sheet. Its carriers can pass to the other side, 1 to 2 nm away, so that reference isn't a bulk crystal's at a set Fermi level. The shift is the doped cell's barrier for electrons less the clean cell's, from the electrostatic potential at the deep atoms of each side, so that it includes any band bending in the first 1 to 2 nm. The barrier for holes changes by as much the other way. A barrier lies between the Fermi level and a band edge of bulk GaN, and is negative where the Fermi level is in that band. Ge was also tried in place of Ti, with DFT only where the potential put that near the lowest. Sites that replace different atoms are compared at the chemical potentials that the crystals GaN and TiN set. It wasn't tried in place of N or as an interstitial, where it may lie lower.", "warnings": ["Inside GaN the dopant trades some charge with TiN, which lowers that reference by an amount that depends on its depth and density.", "Some of these results are doubtful; see the notes after them."], "dopant_density_in_1e14_per_cm2": 3.03, "segregation_energy_eV": {"from the interior of GaN": {"r2SCAN": -1.82, "HSE06": -1.91}}, "electron_barrier_shift_eV": {"r2SCAN": -0.29, "HSE06": -0.3}, "lowest_site_at_the_interface": {"relaxed_in": "r2SCAN", "place": "the second atomic layer of GaN", "sort": "in place of Ga", "height_over_the_boundary_A": -1.9, "neighbours": "4 N at 1.78 to 1.92 Å", "replaces_atom": 63, "largest_move_of_another_atom_A": 1.0}, "barriers_eV": {"r2SCAN": {"clean": {"for electrons": 0.66, "for holes": 1.69}, "doped": {"for electrons": 0.37, "for holes": 1.98}}, "HSE06": {"clean": {"for electrons": 0.93, "for holes": 2.27}, "doped": {"for electrons": 0.63, "for holes": 2.57}}}, "at_a_lower_density_in_r2SCAN": {"dopant_density_in_1e14_per_cm2": 0.76, "segregation_energy_eV": {"from the interior of GaN": -1.28}, "electron_barrier_shift_eV": -0.07, "neighbours_at_the_interface": "4 N at 1.77 to 1.90 Å"}, "sites": [{"relaxed_in": "r2SCAN", "place": "the interior of GaN", "sort": "in place of Ga", "height_over_the_boundary_A": -12.9, "neighbours": "4 N at 1.89 to 1.91 Å", "replaces_atom": 37, "counts_as_the_interface": false, "energy_eV": {"r2SCAN": 1.86}, "raises_the_upper_ends_levels_against_the_lowers_by_eV": {"r2SCAN": 1.71}}, {"relaxed_in": "r2SCAN", "place": "the interior of GaN", "sort": "in place of Ga", "height_over_the_boundary_A": -12.0, "neighbours": "4 N at 1.87 to 1.91 Å", "replaces_atom": 39, "counts_as_the_interface": false, "energy_eV": {"r2SCAN": 1.82, "HSE06": 1.91}, "raises_the_upper_ends_levels_against_the_lowers_by_eV": {"r2SCAN": 1.63}}, {"relaxed_in": "r2SCAN", "place": "the sixth atomic layer of GaN", "sort": "in place of Ga", "height_over_the_boundary_A": -7.4, "neighbours": "4 N at 1.88 to 1.90 Å", "replaces_atom": 45, "counts_as_the_interface": false, "energy_eV": {"r2SCAN": 1.53}, "raises_the_upper_ends_levels_against_the_lowers_by_eV": {"r2SCAN": 1.28}}, {"relaxed_in": "r2SCAN", "place": "the third atomic layer of GaN", "sort": "in place of Ga", "height_over_the_boundary_A": -3.7, "neighbours": "4 N at 1.87 to 1.92 Å", "replaces_atom": 61, "largest_move_of_another_atom_A": 1.0, "counts_as_the_interface": true, "energy_eV": {"r2SCAN": 0.82, "HSE06": 0.84}, "electron_barrier_shift_eV": {"r2SCAN": -0.92, "HSE06": -1.12}}, {"relaxed_in": "r2SCAN", "place": "the second atomic layer of GaN", "sort": "in place of Ga", "height_over_the_boundary_A": -1.9, "neighbours": "4 N at 1.78 to 1.92 Å", "replaces_atom": 63, "largest_move_of_another_atom_A": 1.0, "counts_as_the_interface": true, "energy_eV": {"r2SCAN": 0.0, "HSE06": 0.0}, "electron_barrier_shift_eV": {"r2SCAN": -0.29, "HSE06": -0.3}}, {"relaxed_in": "r2SCAN", "place": "the second atomic layer of GaN", "sort": "in place of Ga", "height_over_the_boundary_A": -1.8, "neighbours": "4 N at 1.83 to 1.94 Å", "replaces_atom": 63, "largest_move_of_another_atom_A": 0.6, "counts_as_the_interface": true, "energy_eV": {"r2SCAN": 0.07, "HSE06": 0.12}, "electron_barrier_shift_eV": {"r2SCAN": 0.21, "HSE06": 0.33}}, {"relaxed_in": "r2SCAN", "place": "the first atomic layer of GaN", "sort": "in place of Ga", "height_over_the_boundary_A": -0.9, "neighbours": "4 N at 1.79 to 1.93 Å", "replaces_atom": 65, "largest_move_of_another_atom_A": 1.0, "counts_as_the_interface": true, "energy_eV": {"r2SCAN": 0.14}, "electron_barrier_shift_eV": {"r2SCAN": 0.07}}, {"relaxed_in": "r2SCAN", "place": "the first atomic layer of TiN", "sort": "in place of Ti", "height_over_the_boundary_A": 0.8, "neighbours": "4 N at 1.80 to 1.89 Å, 3 Ga at 2.72 to 3.18 Å and 2 Ti at 3.19 Å", "replaces_atom": 78, "counts_as_the_interface": true, "energy_eV": {"r2SCAN": -0.01, "HSE06": 0.06}, "electron_barrier_shift_eV": {"r2SCAN": -0.03, "HSE06": -0.03}}], "change_in_an_electrons_potential_energy": {"about": "In r²SCAN, with the dopant on that lowest site: the median over the other atoms in slices of 4 Å, against the deep atoms of GaN.", "height_over_the_boundary_A": [-24, -22, -18, -14, -10, -6, -2, 2, 6, 10, 14, 17], "eV": [-0.01, -0.01, 0.0, 0.0, 0.01, 0.02, 0.08, 0.16, 0.32, 0.29, 0.29, 0.29]}, "structures": {"about": "Cartesian positions in Å, both relaxed in r²SCAN. The doped one has the lowest site at the interface, and began with the dopant displaced on a site that was already among the lowest. Atoms count from 1.", "cell": [[3.1829, 5.1839, 0.0], [-3.1829, 5.1839, 0.0], [0.0, 0.0, 56.4434]], "boundary_z": 32.0, "held_atoms": [1, 2, 3, 4, 17, 18, 19, 20, 33, 34, 35, 36, 114, 115, 121, 122, 128, 129, 135, 136], "clean": ["Ga -0.014 0.068 7.989", "N -0.014 8.463 8.123", "Ga 1.577 2.587 9.001", "N -1.606 5.836 8.976", "Ga -1.606 5.200 10.806", "N -1.606 3.245 10.819", "Ga -0.015 7.787 11.741", "N -0.015 5.835 11.733", "Ga -0.015 5.197 13.570", "N -0.015 3.243 13.575", "Ga 1.576 7.787 14.494", "N 1.576 5.834 14.491", "Ga 1.576 5.195 16.328", "N 1.576 3.242 16.331", "Ga -0.016 2.602 17.249", "N -0.016 0.650 17.247", "Ga -0.014 5.252 7.989", "N -0.014 3.280 8.123", "Ga 1.577 7.771 9.001", "N 1.577 5.836 8.976", "Ga 1.577 5.200 10.806", "N 1.577 3.245 10.819", "Ga -0.015 2.603 11.741", "N -0.015 0.651 11.733", "Ga 3.168 5.197 13.570", "N -0.015 8.427 13.575", "Ga 1.576 2.603 14.494", "N -1.607 5.834 14.491", "Ga -1.607 5.195 16.328", "N -1.607 3.242 16.331", "Ga -0.016 7.786 17.249", "N -0.016 5.833 17.247", "H -0.014 0.525 6.500", "H -0.014 8.107 7.168", "H -0.014 5.709 6.500", "H -0.014 2.923 7.168", "Ga 3.167 5.194 19.084", "N -0.016 8.425 19.087", "Ga 1.575 2.602 20.006", "N -1.608 5.833 20.002", "Ga -1.608 5.193 21.838", "N -1.608 3.240 21.845", "Ga -0.017 7.784 22.765", "N -0.016 5.832 22.755", "Ga -0.017 5.192 24.590", "N -0.017 3.239 24.606", "Ga -0.016 5.194 19.084", "N -0.016 3.241 19.087", "Ga 1.575 7.785 20.006", "N 1.575 5.833 20.002", "Ga 1.575 5.193 21.838", "N 1.575 3.240 21.845", "Ga -0.017 2.601 22.765", "N -0.016 0.648 22.755", "Ga 3.166 5.192 24.590", "N -0.017 8.423 24.606", "Ga 1.575 7.783 25.526", "N 1.575 5.831 25.502", "Ga 1.575 5.193 27.336", "N 1.575 3.238 27.373", "Ga -0.017 2.594 28.292", "N -0.017 0.647 28.238", "Ga 3.166 5.195 30.075", "N -0.017 8.440 30.151", "Ga 1.574 2.639 31.064", "N -1.608 5.859 30.902", "Ga 1.575 2.599 25.526", "N -1.608 5.831 25.502", "Ga -1.608 5.193 27.336", "N -1.608 3.238 27.373", "Ga -0.017 7.778 28.292", "N -0.017 5.831 28.238", "Ga -0.017 5.195 30.075", "N -0.017 3.256 30.151", "Ga -1.609 2.639 31.064", "N 1.574 5.859 30.902", "N 1.574 7.679 33.033", "Ti -1.609 5.760 32.867", "N -0.018 6.796 35.579", "Ti -0.018 10.165 36.540", "N -1.610 5.834 37.813", "N -0.018 10.044 33.175", "Ti -0.018 3.217 34.173", "N 1.573 4.025 35.467", "Ti 1.574 7.513 36.571", "N -0.018 3.285 37.835", "N -0.017 4.859 33.174", "Ti -0.018 8.400 34.173", "N -1.609 4.024 35.467", "Ti -1.610 7.513 36.571", "N -0.018 8.469 37.835", "N -1.609 7.678 33.034", "Ti 1.574 5.761 32.866", "N -0.018 1.612 35.579", "Ti -0.018 4.982 36.540", "N 1.573 5.834 37.813", "Ti 1.573 4.141 39.027", "N -0.018 10.174 40.216", "Ti -0.018 3.261 41.415", "Ti -0.019 6.722 39.020", "N 1.573 7.580 40.214", "Ti -1.610 5.847 41.405", "Ti -0.018 1.538 39.020", "N -1.610 7.580 40.214", "Ti 1.573 5.847 41.405", "Ti -1.610 4.141 39.027", "N -0.019 4.991 40.216", "Ti -0.019 8.445 41.415", "N 1.573 4.122 42.607", "Ti 1.573 7.578 43.804", "N -0.019 3.252 45.011", "Ti -0.019 6.705 46.219", "N 1.572 7.578 47.360", "Ti -1.611 5.889 48.745", "N -0.019 6.749 49.943", "N -0.019 6.713 42.604", "Ti -0.019 10.167 43.797", "N -1.610 5.844 45.010", "Ti 1.572 4.111 46.214", "N -0.019 10.171 47.360", "Ti -0.020 3.297 48.745", "N 1.572 4.157 49.943", "N -0.019 1.529 42.604", "Ti -0.019 4.983 43.798", "N 1.573 5.844 45.010", "Ti -1.611 4.111 46.214", "N -0.019 4.987 47.360", "Ti -0.020 8.481 48.745", "N -1.611 4.157 49.943", "N -1.610 4.122 42.607", "Ti -1.610 7.578 43.804", "N -0.019 8.436 45.011", "Ti -0.019 1.521 46.219", "N -1.610 7.578 47.360", "Ti 1.572 5.889 48.745", "N -0.019 1.565 49.943"], "doped": ["Ga -0.014 0.068 8.112", "N -0.014 8.463 8.246", "Ga 1.577 2.587 9.124", "N -1.606 5.836 9.099", "Ga -1.604 5.192 10.927", "N -1.604 3.237 10.943", "Ga -0.012 7.774 11.863", "N -0.013 5.822 11.857", "Ga -0.011 5.175 13.692", "N -0.011 3.222 13.699", "Ga 1.581 7.761 14.615", "N 1.580 5.808 14.614", "Ga 1.582 5.160 16.450", "N 1.582 3.206 16.454", "Ga -0.009 2.562 17.371", "N -0.009 0.609 17.370", "Ga -0.014 5.252 8.112", "N -0.014 3.280 8.246", "Ga 1.577 7.771 9.124", "N 1.577 5.836 9.099", "Ga 1.579 5.192 10.927", "N 1.579 3.237 10.943", "Ga -0.012 2.590 11.863", "N -0.013 0.638 11.857", "Ga 3.172 5.175 13.692", "N -0.011 8.406 13.699", "Ga 1.580 2.577 14.615", "N -1.602 5.808 14.614", "Ga -1.601 5.160 16.449", "N -1.601 3.206 16.454", "Ga -0.009 7.746 17.371", "N -0.010 5.793 17.370", "H -0.014 0.525 6.623", "H -0.014 8.107 7.291", "H -0.014 5.709 6.623", "H -0.014 2.923 7.291", "Ga 3.175 5.144 19.205", "N -0.008 8.375 19.210", "Ga 1.583 2.547 20.127", "N -1.599 5.778 20.126", "Ga -1.599 5.130 21.961", "N -1.599 3.177 21.968", "Ga -0.008 7.716 22.886", "N -0.006 5.763 22.879", "Ga -0.005 5.116 24.713", "N -0.007 3.163 24.727", "Ga -0.009 5.144 19.205", "N -0.008 3.191 19.210", "Ga 1.583 7.731 20.127", "N 1.583 5.779 20.124", "Ga 1.584 5.129 21.958", "N 1.584 3.176 21.967", "Ga -0.007 2.532 22.885", "N -0.009 0.580 22.876", "Ga 3.174 5.112 24.709", "N -0.008 8.343 24.729", "Ga 1.586 7.697 25.644", "N 1.590 5.746 25.635", "Ga 1.572 5.109 27.475", "N 1.578 3.153 27.500", "Ga -0.011 2.510 28.431", "N 0.021 0.530 28.382", "Ge 3.154 5.137 30.210", "N 0.004 8.421 30.269", "Ga 1.561 2.627 31.174", "N -1.652 5.801 30.982", "Ga 1.582 2.520 25.651", "N -1.603 5.752 25.616", "Ga -1.584 5.095 27.439", "N -1.593 3.140 27.488", "Ga -0.005 7.691 28.409", "N -0.029 5.753 28.340", "Ga -0.009 5.114 30.207", "N -0.033 3.186 30.264", "Ga -1.584 2.453 31.214", "N 1.612 5.805 30.809", "N 1.567 7.679 33.144", "Ti -1.620 5.733 33.014", "N 0.051 6.801 35.508", "Ti 0.036 10.233 36.599", "N -1.610 5.896 37.808", "N -0.120 10.120 33.229", "Ti -0.057 3.261 34.151", "N 1.570 4.161 35.423", "Ti 1.573 7.599 36.629", "N -0.005 3.314 37.824", "N 0.074 4.938 33.215", "Ti -0.001 8.439 34.145", "N -1.607 4.108 35.485", "Ti -1.611 7.609 36.587", "N -0.032 8.498 37.823", "N -1.610 7.655 33.097", "Ti 1.561 5.774 34.057", "N -0.087 1.620 35.509", "Ti -0.071 5.049 36.600", "N 1.573 5.888 37.827", "Ti 1.574 4.175 39.024", "N -0.019 10.208 40.219", "Ti -0.017 3.294 41.422", "Ti -0.040 6.754 39.006", "N 1.573 7.614 40.215", "Ti -1.610 5.877 41.403", "Ti 0.003 1.569 39.006", "N -1.610 7.620 40.221", "Ti 1.573 5.883 41.416", "Ti -1.610 4.167 39.017", "N -0.018 5.024 40.219", "Ti -0.020 8.478 41.422", "N 1.573 4.150 42.607", "Ti 1.573 7.598 43.804", "N -0.018 3.271 45.012", "Ti -0.021 6.722 46.221", "N 1.572 7.588 47.360", "Ti -1.611 5.889 48.745", "N -0.019 6.749 49.943", "N -0.021 6.739 42.604", "Ti -0.009 10.188 43.798", "N -1.610 5.864 45.011", "Ti 1.572 4.134 46.221", "N -0.024 10.182 47.361", "Ti -0.020 3.297 48.745", "N 1.572 4.157 49.943", "N -0.017 1.555 42.604", "Ti -0.028 5.004 43.798", "N 1.573 5.862 45.010", "Ti -1.611 4.124 46.208", "N -0.015 4.998 47.361", "Ti -0.020 8.481 48.745", "N -1.611 4.157 49.943", "N -1.610 4.147 42.604", "Ti -1.610 7.598 43.808", "N -0.020 8.455 45.012", "Ti -0.017 1.538 46.221", "N -1.611 7.589 47.361", "Ti 1.572 5.889 48.745", "N -0.019 1.565 49.943"]}, "notes_on_the_results": {"warnings": ["In r²SCAN a site in the second atomic layer of GaN is only 0.07 eV over the interface's lowest and gives a shift of +0.21 eV, so the shift hangs on which is taken.", "On some of the other sites r²SCAN's Fermi level reaches a band edge, which limits their shifts.", "In r²SCAN a site about halfway to the interior of GaN differs from the like site there by −0.29 eV, so that reference depends on its depth or its neighbours.", "In r²SCAN the segregation energy from GaN changes by +0.54 eV at the lower density, so the main value isn't a lone dopant's."]}, "run_times": ["r²SCAN relaxation in our DFT code, 32 runs (136 atoms): 201 to 1,085 s each on 16 vCPUs (AMD EPYC).", "search of the dopant's sites with the learned potential PET-MAD (136 atoms): 237 s on 16 vCPUs (AMD EPYC).", "r²SCAN single point in our DFT code, 27 runs (2 to 136 atoms): 6 to 785 s each on 16 vCPUs (AMD EPYC).", "HSE06 single point in our DFT code, 6 runs (136 atoms): 463 to 825 s each on 60 vCPUs (Intel Xeon).", "HSE06 single point in our DFT code, 6 runs (136 atoms): 361 to 500 s each on 32 vCPUs (AMD EPYC).", "HSE06 single point in our DFT code (4 atoms): 12 s on 16 vCPUs (AMD EPYC).", "HSE06 single point in our DFT code (2 atoms): 23 s on 16 vCPUs (AMD EPYC).", "r²SCAN relaxation in our DFT code, 3 runs (544 atoms): 427 to 4,862 s each on 32 vCPUs (AMD EPYC).", "r²SCAN single point in our DFT code, 3 runs (544 atoms): 574 to 882 s each on 60 vCPUs (AMD EPYC, Intel Xeon).", "r²SCAN band edges of a bulk crystal in our DFT code, 2 runs (4 atoms): 7 to 9 s each on 16 vCPUs (AMD EPYC).", "HSE06 band edges of a bulk crystal in our DFT code (4 atoms): 11 s on 16 vCPUs (AMD EPYC)."]}